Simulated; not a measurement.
{"formula": "Ba2Mg3AgSn4", "space_group": "P-4m2", "property": "relaxed structure and formation energy", "method": {"name": "r²SCAN", "program": "dft", "known_error": "On alloys and other crystals with few anions or none in our tests, it missed measured formation enthalpies by 0.05 eV per atom and volumes by 1.5% on average. Its competing phases and elements may have used any of our builds. Put on one zero, their energies agreed within 0.13 meV per atom in nine of ten, but about one magnetic run in fifty ended in another state."}, "notes": ["A learned potential took the relaxation's first steps, and DFT finished it. No distortion of lower symmetry was looked for, except any that an order of spins or orbitals brings, so the crystal may be unstable against one.", "The values with spin–orbit coupling rest on a further run, with no atom moved. All the others leave it out.", "The hull is built from a list of measured and predicted phases of these elements, in the same method. Most of those were relaxed by a learned potential and then loosely by DFT, which in a few left the potential's cell as it was.", "In our tests the cohesive energies of 22 transition metals missed by 0.4 eV per atom on average, and a compound carries its elements' errors in proportion.", "The states at the Fermi level are averaged over about 0.1 eV.", "A label such as Mg1 counts that element's sites, in the structure's order.", "The formation energy is relative to bcc Ba, hcp Mg, fcc Ag and grey Sn.", "Our list of phases has no other structure of this formula, so none was compared.", "r²SCAN puts grey tin, the reference for Sn, about 0.1 eV per atom too far below white tin, the metal (against the real difference in Mehl et al., arXiv:2010.07168). So a metal's formation energy can be about 0.1 eV too high for each Sn atom, as our fit to measured intermetallics also finds, with a wide scatter. That changes its energy above the hull only where elemental Sn is a competing phase."], "values": {"formation_energy_eV_per_atom": -0.495, "energy_above_hull_meV_per_atom": 52, "cohesive_energy_eV_per_atom": 3.01, "band_gap_eV": 0.0, "states_at_fermi_level_per_eV_per_atom": 0.33, "unenhanced_sommerfeld_coefficient_mJ_per_K2_per_mol_of_atoms": 0.78, "density_g_per_cm3": 5.4, "volume_Å3_per_atom": 28.61, "magnetic_order": "none", "formation_energy_with_spin_orbit_eV_per_atom": -0.497, "band_gap_with_spin_orbit_eV": 0.0, "states_at_fermi_level_with_spin_orbit_per_eV_per_atom": 0.33, "dimensions_of_bonding": 3, "is_polar": false, "nearest_neighbours_Å": {"Mg–Sn": 2.82, "Ag–Sn": 2.9, "Ba–Sn": 3.7}, "neighbours": {"Ba": "8 Sn (4 at 3.70 and 4 at 3.95 Å), 6 Mg (4 at 3.73 and 2 at 3.82 Å) and 2 Ag at 3.82 Å [1 more Sn at 4.52 Å]", "Mg1": "4 Sn at 2.90 Å, 4 Ag at 3.44 Å and 4 Ba at 3.82 Å", "Mg2": "5 Sn (1 at 2.82 and 4 at 2.94 Å) and 4 Ba at 3.73 Å", "Ag": "4 Sn at 2.90 Å, 4 Mg at 3.44 Å and 4 Ba at 3.82 Å", "Sn1 and Sn2": "4 Mg at 2.94 Å, 4 Sn at 3.44 Å and 4 Ba at 3.95 Å [distorted cuboctahedron]", "Sn3": "3 Mg (1 at 2.82 and 2 at 2.90 Å), 2 Ag at 2.90 Å and 4 Ba at 3.70 Å"}, "lowest_mixture_of_other_formulas": [{"formula": "BaMg2Sn2", "space_group": "P4/nmm", "share_of_atoms": 0.5, "formation_energy_eV_per_atom": -0.578, "structure_is_from": "the Materials Project"}, {"formula": "BaMgAgSn2", "space_group": "I-4m2", "share_of_atoms": 0.5, "formation_energy_eV_per_atom": -0.515, "structure_is_from": "Alexandria"}], "energy_above_that_mixture_meV_per_atom": 52}, "structure": {"cell": {"a": 4.861, "c": 12.105}, "sites": [["Ba", "2g", 0, 0.5, 0.2433], ["Mg", "1a", 0, 0, 0], ["Mg", "2g", 0, 0.5, 0.6371], ["Ag", "1b", 0.5, 0.5, 0], ["Sn", "1c", 0.5, 0.5, 0.5], ["Sn", "1d", 0, 0, 0.5], ["Sn", "2g", 0, 0.5, 0.87]], "relaxed_in": "r²SCAN", "before_relaxation": {"source": "a calculated one from the Alexandria database", "space_group": "P-4m2", "cell": {"a": 4.911, "c": 12.057}, "sites": [["Ba", "2g", 0, 0.5, 0.2421], ["Mg", "1a", 0, 0, 0], ["Mg", "2g", 0, 0.5, 0.637], ["Ag", "1b", 0.5, 0.5, 0], ["Sn", "1c", 0.5, 0.5, 0.5], ["Sn", "1d", 0, 0, 0.5], ["Sn", "2g", 0, 0.5, 0.871]]}}, "notes_on_the_results": {"notes": ["No moments survive from a start with parallel spins."]}, "run_times": {"relaxation_and_ground_state": ["The learned potential PET-MAD, first guess at the structure, which DFT may not use (10 atoms): 13 s on 4 vCPUs (AMD EPYC).", "r²SCAN single point, 4 runs (10 atoms): from 10 s (100 k-points, light settings) to 23 s (294 k-points) on 4 vCPUs (AMD EPYC), summing to 67 s.", "r²SCAN relaxation, 2 runs (10 atoms): 11 s (128 k-points, 4 steps) and 21 s (294 k-points, 5 steps) on 16 vCPUs (AMD EPYC).", "r²SCAN single point with band energies (10 atoms, 192 k-points, bands at 102 k-points): 17 s on 16 vCPUs (AMD EPYC).", "r²SCAN single point with density of states (10 atoms, 72 k-points, 576-point k-mesh for the density of states): 34 s on 4 vCPUs (AMD EPYC).", "r²SCAN+SOC single point with density of states (10 atoms, 72 k-points, 576-point k-mesh for the density of states): 28 s on 16 vCPUs (AMD EPYC).", "Together these used 28 vCPU-minutes."]}}